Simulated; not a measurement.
{"formula": "LiNbO3", "space_group": "R-3", "property": "point defect", "of": {"defect": "W on Nb's site"}, "method": {"name": "HSE06 supercell at one k-point, with the atoms held where r²SCAN left them after a search in PBEsol, and corrected for its size", "program": "VASP 6.6.1, with our DFT code for the band gap and the permittivities, and pydefect 0.10.1 for the correction", "known_error": "Twenty donors' levels were 0.13 eV from measured ones on average, but the eight deeper than 0.1 eV were 0.3 off and the worst 1.2."}, "notes": ["Charges from +1 to −3 were calculated, in a supercell of 80 atoms whose images lie 10.4 Å apart. There, at one mean-value k-point, away from Γ, VASP relaxed 19 defect structures with PBEsol, and then, with r²SCAN, the best at each charge that the defect held. A relaxation stops, often at its first step in the second functional, once it is predicted to gain under 4 meV more in the first or 8 meV in the second, and that gain is counted. One that runs out of steps may have up to 50 meV left. The size correction (after Kumagai and Oba) uses a static permittivity of 11 to 27 by axis.", "VASP then ran HSE06 on five of the defect's structures and on the perfect cell, with the atoms held. Those are the states that were stable in r²SCAN or might become so, with any other spin that lay lowest in PBEsol but that neither of the two could hold, and the hybrid hasn't tested any other charge. The valence-band top is the perfect cell's highest level, moved by r²SCAN's step from its k-point to the true top, and the gap of 5.5 eV is HSE06's by our DFT code.", "Where W has a partly filled d or f shell, its levels are less sure, since its structures and spins come from semilocal functionals, and a hybrid too can misplace such a shell.", "Only the nearest neighbours are listed, so longer bonds may be left out.", "The remaining notes are on the crystal's structure and ground state.", "A real form can lie above another if it is made at high pressure or temperature. DFT can also misrank two forms, as r²SCAN puts rutile above anatase, and hcp Co above bcc.", "In a wide-gap oxide of Ti, V, Nb, Ta, Mo or W, the gap in r²SCAN is typically 0 to 15% below the measured edge of absorption, by our tests."], "caution": "Some of these results are doubtful; see the notes after them.", "structure": {"cell": {"a": 5.209, "c": 14.218}, "sites": [["Li", "6c", 0, 0, 0.1432], ["Nb", "6c", 0, 0, 0.3562], ["O", "18f", 0.0289, 0.3173, 0.2556]], "relaxed_in": "r²SCAN", "starting_structure": "a measured one from the Crystallography Open Database"}, "values": {"host_band_gap_eV": 5.5, "stable_charges": [1, -1, -3], "further_charges_may_be_stable": true, "transition_levels": [{"charges": "+1/-1", "above_valence_band_eV": 4.29, "below_conduction_band_eV": 1.21}, {"charges": "-1/-3", "above_valence_band_eV": 5.0, "below_conduction_band_eV": 0.5}]}, "ground_state": {"method": "r²SCAN", "program": "our DFT code", "energy_above_hull_meV_per_atom": 31, "magnetic_order": "none"}, "notes_on_the_results": {"notes": ["As the Fermi level rises through the gap, the defect's charge goes from +1 to −1, then −3. (+1/−1) lies 4.29 eV above the valence-band top and 1.21 eV below the conduction-band bottom. It takes more than one electron at once (negative U), and there the charge 0 lies 0.10 eV higher. (−1/−3) lies 5.00 eV above the valence-band top and 0.50 eV below the conduction-band bottom. It takes more than one electron at once, but there the charge −2 lies 0.08 eV higher, so near that a negative U isn't shown.", "Counting from the valence-band top, the study from r²SCAN's energies, in the same gap, has (+1/−1) at 4.33 eV; (−1/−3) at 5.00 eV.", "At a charge of +1, it has 6 O at 1.82 to 2.06 Å, where Nb had 6 O at 1.88 to 2.13 Å. At a charge of −1, it has 6 O at 1.83 to 2.15 Å, where Nb had 6 O at 1.88 to 2.13 Å, and lies 0.3 Å off the site. At a charge of −3, it has 6 O at 1.94 to 2.17 Å, where Nb had 6 O at 1.88 to 2.13 Å, and lies 0.3 Å off the site.", "In the study in r²SCAN, the last electron at a charge of −3 is bound hardly more deeply, if at all, than one that traps itself in the perfect crystal, which gains 0.84 eV with its self-interaction avoided. So it may belong or pass to the host, and that charge may not be stable. In such a compound of Nb, HSE06's gap may be too wide as well as too narrow, and the levels' depths err with it.", "The remaining notes are on the crystal's structure and ground state.", "The crystal lies 31 meV per atom above another structure of this formula, a measured one (COD 2101175) in space group R3c."]}, "run_times": {"this_property": ["Our DFT code, r²SCAN single point (10 atoms, 98 k-points): 4 s on 4 vCPUs (AMD EPYC).", "Our DFT code, HSE06 single point with band energies (10 atoms, 4×4×4 k-mesh, bands at 3 k-points): 20 s on 16 vCPUs (AMD EPYC).", "Our DFT code, r²SCAN single point with band energies (10 atoms, 196 k-points, bands at 4 k-points): 6 s on 4 vCPUs (AMD EPYC).", "Our DFT code, r²SCAN DFPT Γ-point phonons, permittivity and Born charges with their ground state (10 atoms, 98 k-points, further k-points of its own for the field's response): 13 s on 16 vCPUs (AMD EPYC).", "pydefect, finite-size charge corrections, 24 runs: 2 to 4 s each on 4 vCPUs, summing to 63 s.", "Its runs, timed or not, include those on the perfect crystal, and the semilocal search for the defect's structures."]}}